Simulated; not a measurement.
{"formula": "NaMgRhF6", "space_group": "P-31c", "property": "spin–orbit splittings at the band edges", "method": {"name": "r²SCAN with spin–orbit coupling", "program": "dft", "known_error": "In our tests on 11 semiconductors with no atom heavier than tellurium, r²SCAN's split-off energies were typically 5% under the measured ones (in Carrier and Wei, arXiv:cond-mat/0403409), while its gaps are usually too narrow, and its spin splittings have had only one test against measurement (Sakano et al., arXiv:1205.3005)."}, "notes": ["The bands, and so the gap, were made self-consistent with spin–orbit coupling, with no atom moved.", "The crystal has an inversion, which with time reversal keeps every level twofold, so no band's spins are split.", "Coordinates of k are in the reciprocal axes of the conventional cell.", "The remaining notes are on the crystal's structure and ground state.", "In our tests on compounds of Rh, Ir, Pd, Pt or Au with oxygen or a halogen, the gap in r²SCAN was typically 30 to 50% narrower than HSE06's, which may itself be too wide."], "values": {"r²SCAN_gap_without_the_coupling_eV": 2.81, "r²SCAN_gap_with_the_coupling_eV": 2.74, "valence_top_at": "near k = (0.47, 0.06, 0.39)", "conduction_bottom_at": "M", "valence_spin_splitting_meV": 0, "valence_spin_splitting_coefficient_α_eV_Å": 0, "conduction_spin_splitting_meV": 0, "conduction_spin_splitting_coefficient_α_eV_Å": 0}, "structure": {"cell": {"a": 5.221, "c": 9.67}, "sites": [["Na", "2b", 0, 0, 0], ["Mg", "2c", "1/3", "2/3", 0.25], ["Rh", "2d", "2/3", "1/3", 0.25], ["F", "12i", 0.0012, 0.3551, 0.6407]], "relaxed_in": "r²SCAN", "starting_structure": "a calculated one from the Alexandria database"}, "ground_state": {"method": "r²SCAN", "program": "dft", "energy_above_hull_meV_per_atom": 8, "magnetic_order": "none"}, "notes_on_the_results": {"notes": ["Without the coupling, neither edge is a threefold level that lies clear of the other bands, so no split-off energy is given."]}, "run_times": {"this_property": ["r²SCAN+SOC single point with band energies (18 atoms, 48 k-points, with a search for the band edges over many further k-points): 13 s on 16 vCPUs (Intel Xeon)."]}}